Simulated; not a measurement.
{"formula": "CdSnAs2", "space_group": "I-42d", "property": "the elastic constants, and the bulk, shear and Young's moduli", "method": {"name": "small strains, starting from the crystal as relaxed in r²SCAN+D3", "program": "our DFT code", "run_in": "r²SCAN+D3", "as_run": ["Our DFT code strained the relaxed crystal, in r²SCAN+D3."], "in_general": "The cell is strained slightly along each independent direction, its atoms are relaxed, and the elastic constants are read from the stresses, in the ground state's own method and magnetic order. The moduli are Hill's means for a dense polycrystal at 0 K. They say how a perfect crystal gives at first, and nothing of when it yields or breaks. Our DFT code, VASP or ABINIT gives the forces and stresses, and our own scripts fit the constants to them. Outside our DFT code they also relax the atoms, and they correct VASP's stress for its cutoff."}, "notes": ["Our DFT code strained the relaxed crystal, in r²SCAN+D3."], "structure": {"cell": {"a": 6.112, "c": 11.959}, "sites": [["Cd", "4a", 0, 0, 0], ["Sn", "4b", 0, 0, 0.5], ["As", "8d", 0.254, 0.25, 0.125]], "relaxed_in": "r²SCAN+D3", "starting_structure": "a calculated one from the Materials Project"}, "values": {"bulk_modulus_in_GPa": 58, "shear_modulus_in_GPa": 26, "Young's_modulus_in_GPa": 67}, "notes_on_the_results": {"notes": ["Elastic constants in GPa (atoms relaxed under strains of about 2%, x along a and y in the plane of a and b): C₁₁ = 79.8, C₁₂ = 46.4, C₁₃ = 47.0, C₃₃ = 77.4, C₄₄ = 35.7, C₆₆ = 34.5.", "A polycrystal, by Hill's mean: bulk modulus 57.5 GPa, shear modulus 25.8 GPa, Young's modulus 67.3 GPa, Poisson's ratio 0.31."]}, "run_times": {"this_calculation": ["Our DFT code, r²SCAN+D3 relaxation in a fixed cell for the elastic constants, 4 runs (8 atoms, 11×11×11 k-mesh): from 97 s to 2.8 min (both of those: 5 steps) on 16 vCPUs (AMD EPYC), summing to 8.9 min."]}}